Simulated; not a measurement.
{"title": "The residual resistivity of Mo3Si (A15) with N between the sites, 6.2 for each 100 of all its sites", "composition, at.%": {"Si": 23.5, "Mo": 70.6, "N": 5.9}, "the perfect crystal": "Mo3Si (A15), Pm-3n (223)", "series": ["The residual resistivity of Mo3Si (A15) with N between the sites", "The residual resistivity of Mo3Si (A15) with defects, about 6 for each 100 of all the crystal's sites", "The residual resistivity of conductors with N between the sites, about 6 for each 100 of all the crystal's sites"], "method": "The Kubo–Greenwood formula, summed by our own script on the levels and velocities of plane-wave PAW DFT in VASP 6.6.1, in r²SCAN, PBEsol and LDA, all on structures that PBEsol relaxed at 520 eV on 2×2×2 k-points. Each method has one self-consistent run on each cell, on 8 other inequivalent k-points, at 400 eV, with a Gaussian smearing of 0.1 eV and the PBE PAW datasets N, Si and Mo. The runs have no spin, and no moments were tried. A periodic cell conducts perfectly by itself, so each one's conductivity, as a mean over directions, was summed with an added scattering rate η of 0.1 to 0.5 eV (a Lorentzian's half width), and fitted to 1/(ρ + aη) + cη. The result is the cells' mean ρ, and the extrapolation is our own. The atoms are at rest, so it leaves out phonons, as well as grain boundaries, surfaces, spin–orbit coupling and localisation beyond the cell.", "structures found by": "Three supercells of different shapes each had 48 Si and 144 Mo sites. In each, 12 N atoms were put at random, but at least 2.45 Å apart, on images of one place. That place is the lowest that the learned potential PET-MAD found for a lone one, by relaxing it from 6 holes and points between neighbours. Each cell was shaken and relaxed on PET-MAD, and PBEsol then relaxed its atoms and its cell. The disorder is frozen in, and wasn't annealed. We didn't calculate whether the crystal would hold so much, or would hold it in this form, so a real film may instead have other defects, clusters or a second phase.", "our tests": "We compared about 680 of our results with about 3 defects for each 100 sites, in PBEsol, with the dilute limit by another method and program, which they needn't match exactly. In hosts with ample carriers, about 530 defects with no spin gave a median of 0.99 times that limit, with four fifths between 0.78 and 1.22 times, and all between 0.3 and 2.5. Another 70 weak scatterers, whose limit is under 5 µΩ·cm, gave 0.8 to 2.3 times, and 34 that were run with spin 0.2 to 1.9. In semimetals and other hosts with few carriers, 46 gave 0.1 to 3.3 times. That leaves out the cases that we call unresolved and ten whose guests lay in another place, and no larger amount was compared. The functionals share these errors, so their spread is no bound on them.", "lab check": "This method narrowly passed its lab check on crystals. r²SCAN (or PBEsol, for three with moments) was off by a factor of 1.32 on average, where our limit for passing is 1.35, against the measured residual resistivities of 21 crystals with 2 to 26% of vacancies or solutes. It gave 0.6 to 1.3 times the measured value, but 3.5 times for one nitride whose perfect crystal is unstable. It put in the right order all ten pairs that differ only in amount, and whose measured values differ by over 20%. None had interstitials or exchanged atoms, and none was of NiAl, TiN, Ru, Mo, Rh or Ir.", "results": {"r²SCAN": {"the residual resistivity, in µΩ·cm": 71.0, "the same from each cell alone, µΩ·cm": [70.5, 72.0, 70.4], "the same from η of 0.2 to 0.6 eV, µΩ·cm": 73.0, "the same for the perfect crystal, which should give zero, µΩ·cm": 2.9, "states at the Fermi level, per eV and atom": 0.48, "the perfect crystal's states there": 0.41}, "PBEsol": {"the residual resistivity, in µΩ·cm": 70.6, "the same from each cell alone, µΩ·cm": [70.8, 71.0, 70.0], "the same from η of 0.2 to 0.6 eV, µΩ·cm": 72.5, "the same for the perfect crystal, which should give zero, µΩ·cm": 3.2, "states at the Fermi level, per eV and atom": 0.51, "the perfect crystal's states there": 0.43}, "LDA": {"the residual resistivity, in µΩ·cm": 70.2, "the same from each cell alone, µΩ·cm": [70.5, 70.7, 69.5], "the same from η of 0.2 to 0.6 eV, µΩ·cm": 72.0, "the same for the perfect crystal, which should give zero, µΩ·cm": 3.2, "states at the Fermi level, per eV and atom": 0.51, "the perfect crystal's states there": 0.43}}, "the methods' range, as % of their mean": 1, "the resistivity over the number of defects for each 100 of all the sites, µΩ·cm": {"r²SCAN": 11, "PBEsol": 11, "LDA": 11}, "the relaxed cells, in PBEsol": {"density, g/cm³": 8.95, "the perfect crystal's density, g/cm³": 9.2, "swelling over the perfect crystal with as many sites, % by volume (unsure by 0.5 points or more)": 3.9, "a guest's mean number of host atoms within 1.25 times its distance from the second nearest": {"Si": 1.0, "Mo": 4.1}, "the largest principal strain of any cell against the perfect crystal, at equal volumes, % (unsure by up to 2 points)": 1.4, "rms move of the atoms from their sites, Å": 0.16, "shortest and typical distance from an atom of the first element to the nearest of the second, Å": {"N–N": [2.6, 4.01], "N–Si": [1.69, 1.71], "N–Mo": [1.99, 2.01], "Si–Si": [3.65, 4.06], "Si–Mo": [2.41, 2.64], "Mo–Mo": [2.33, 2.44]}}, "the first cell": {"vectors, Å": [[0.143, -9.868, -9.891], [-0.028, -9.768, 9.791], [-14.715, 0.087, 0.128]], "atoms, Å": [["N", -5.78, -10.76, 4.38], ["N", -11.23, -12.69, 1.97], ["N", -2.8, -8.28, -3.25], ["N", -4.42, -14.14, 3.79], ["N", -8.69, -10.32, -4.13], ["N", -0.34, -10.48, -1.13], ["N", -6.55, -7.88, -6.28], ["N", -7.73, -6.27, 1.79], ["N", -11.71, -3.47, -1.64], ["N", -8.0, -11.8, 3.49], ["N", -0.89, -13.88, 5.25], ["N", -9.31, -4.22, -0.98], ["Si", -7.04, -12.39, 2.16], ["Si", -9.65, -14.72, -0.04], ["Si", -7.25, -7.38, -2.52], ["Si", -9.99, -9.68, -5.07], ["Si", -7.21, -7.63, 2.71], ["Si", -9.71, -9.72, 0.19], ["Si", -7.26, -17.14, -2.46], ["Si", -9.94, -9.67, 5.08], ["Si", -7.39, -2.43, -2.4], ["Si", -9.74, -14.67, 4.88], ["Si", -7.34, -2.43, 2.45], ["Si", -10.04, -4.92, 0.41], ["Si", -7.2, -12.31, -2.47], ["Si", -9.7, -14.67, -4.85], ["Si", -7.43, -17.01, 2.16], ["Si", -9.72, -19.53, 0.02], ["Si", -2.34, -12.2, 2.3], ["Si", -4.77, -14.72, -0.11], ["Si", -2.18, -7.02, -2.26], ["Si", -4.79, -9.91, -4.99], ["Si", -2.42, -7.31, 2.45], ["Si", -4.76, -9.81, -0.07], ["Si", -2.48, -7.3, 7.31], ["Si", -4.72, -9.53, 4.99], ["Si", -2.58, -12.14, 7.33], ["Si", -4.98, -5.2, -4.63], ["Si", -2.47, -2.42, 2.43], ["Si", -4.89, -4.84, -0.03], ["Si", -2.34, -12.29, -2.6], ["Si", -4.92, -4.87, 4.86], ["Si", -2.27, -17.18, 2.26], ["Si", -4.78, -9.84, -9.85], ["Si", -12.58, -12.04, 2.82], ["Si", -14.58, -14.68, 0.03], ["Si", -12.2, -7.31, -2.33], ["Si", 0.1, -9.86, -4.94], ["Si", -12.23, -7.24, 2.57], ["Si", -14.52, -9.49, 0.36], ["Si", -12.14, -17.07, -2.42], ["Si", -0.01, -9.81, 4.89], ["Si", -12.46, -11.87, 7.37], ["Si", -14.33, -5.11, -4.93], ["Si", -12.2, -12.2, -7.24], ["Si", 0.01, -4.86, 0.0], ["Si", -12.13, -12.23, -2.35], ["Si", 0.12, -14.73, -4.97], ["Si", -12.13, -7.35, -7.31], ["Si", 0.08, -19.61, -0.1], ["Mo", -9.5, -12.26, 1.1], ["Mo", -9.95, -12.24, 3.72], ["Mo", -7.2, -11.01, -0.01], ["Mo", -7.2, -13.5, -0.12], ["Mo", -5.99, -14.67, 2.37], ["Mo", -8.48, -14.73, 2.39], ["Mo", -9.73, -7.42, -3.61], ["Mo", -9.72, -7.37, -1.16], ["Mo", -7.26, -6.21, -5.01], ["Mo", -7.37, -8.8, -4.71], ["Mo", -6.14, -9.89, -2.43], ["Mo", -8.59, -9.77, -2.21], ["Mo", -9.64, -7.23, 1.35], ["Mo", -9.87, -7.27, 3.82], ["Mo", -7.17, -6.19, -0.14], ["Mo", -7.21, -8.59, 0.01], ["Mo", -5.93, -9.81, 2.37], ["Mo", -8.5, -9.85, 2.6], ["Mo", -9.85, -7.24, 6.24], ["Mo", -9.71, -17.11, -1.22], ["Mo", -7.37, -6.07, 4.99], ["Mo", -7.46, -8.47, 5.1], ["Mo", -6.2, -9.69, 7.48], ["Mo", -8.67, -9.71, 7.53], ["Mo", -9.9, -12.19, 6.21], ["Mo", -9.93, -2.28, -1.06], ["Mo", -7.64, -10.84, 5.24], ["Mo", -7.4, -13.47, 4.83], ["Mo", -6.02, -4.85, -2.45], ["Mo", -8.39, -5.0, -2.62], ["Mo", -9.89, -2.3, 1.38], ["Mo", -9.73, -12.24, -6.11], ["Mo", -7.37, -1.2, 0.08], ["Mo", -7.47, -3.64, -0.03], ["Mo", -6.15, -4.9, 2.38], ["Mo", -8.73, -4.71, 2.62], ["Mo", -9.66, -12.19, -3.69], ["Mo", -9.66, -12.22, -1.24], ["Mo", -7.09, -11.23, -5.02], ["Mo", -7.21, -13.56, -4.96], ["Mo", -5.99, -14.73, -2.54], ["Mo", -8.47, -14.67, -2.49], ["Mo", -9.76, -17.13, 1.22], ["Mo", -9.73, -7.35, -6.08], ["Mo", -7.21, -15.92, -0.11], ["Mo", -7.25, -18.37, -0.02], ["Mo", -6.02, -9.78, -7.37], ["Mo", -8.49, -9.86, -7.38], ["Mo", -4.7, -12.24, 1.02], ["Mo", -4.76, -12.21, 3.44], ["Mo", -2.26, -11.0, -0.15], ["Mo", -2.3, -13.49, -0.15], ["Mo", -1.1, -14.78, 2.27], ["Mo", -3.42, -14.78, 2.15], ["Mo", -4.74, -7.54, -3.68], ["Mo", -4.86, -7.35, -1.25], ["Mo", -2.18, -6.13, -5.02], ["Mo", -2.26, -8.55, -5.18], ["Mo", -1.32, -9.7, -2.69], ["Mo", -3.76, -9.97, -2.53], ["Mo", -4.81, -7.34, 1.2], ["Mo", -4.86, -7.29, 3.66], ["Mo", -2.43, -6.06, 0.04], ["Mo", -2.42, -8.52, -0.01], ["Mo", -1.14, -9.78, 2.45], ["Mo", -3.56, -9.77, 2.35], ["Mo", -4.94, -7.27, 6.15], ["Mo", -4.78, -17.15, -1.32], ["Mo", -2.46, -6.07, 4.88], ["Mo", -2.4, -8.5, 4.88], ["Mo", -1.28, -9.74, 7.34], ["Mo", -3.73, -9.72, 7.37], ["Mo", -5.08, -12.05, 6.06], ["Mo", -4.95, -2.39, -1.24], ["Mo", -2.48, -10.95, 4.9], ["Mo", -2.76, -13.39, 4.81], ["Mo", -1.07, -4.77, -2.52], ["Mo", -3.58, -4.83, -2.46], ["Mo", -4.92, -2.42, 1.22], ["Mo", -4.73, -12.33, -6.26], ["Mo", -2.48, -1.19, -0.02], ["Mo", -2.45, -3.63, -0.02], ["Mo", -1.26, -4.86, 2.46], ["Mo", -3.7, -4.87, 2.43], ["Mo", -4.78, -12.32, -3.79], ["Mo", -4.76, -12.32, -1.35], ["Mo", -2.34, -11.07, -5.03], ["Mo", -2.33, -13.51, -5.0], ["Mo", -1.09, -14.73, -2.56], ["Mo", -3.55, -14.72, -2.56], ["Mo", -4.71, -17.15, 1.09], ["Mo", -4.6, -7.4, -6.27], ["Mo", -2.3, -15.96, -0.19], ["Mo", -2.34, -18.4, -0.12], ["Mo", -1.09, -9.88, -7.47], ["Mo", -3.55, -9.85, -7.46], ["Mo", -14.63, -12.26, 1.35], ["Mo", -0.15, -12.36, 3.73], ["Mo", -12.11, -10.98, 0.17], ["Mo", -12.1, -13.45, 0.07], ["Mo", -10.96, -14.69, 2.47], ["Mo", -13.4, -14.71, 2.49], ["Mo", -14.54, -7.3, -3.61], ["Mo", -14.6, -7.19, -1.11], ["Mo", -12.06, -6.16, -4.84], ["Mo", -12.21, -8.56, -4.79], ["Mo", -11.01, -9.75, -2.27], ["Mo", -13.43, -9.8, -2.31], ["Mo", 0.02, -7.27, 1.25], ["Mo", -0.01, -7.31, 3.69], ["Mo", -12.24, -6.08, 0.15], ["Mo", -12.16, -8.52, 0.14], ["Mo", -10.93, -9.63, 2.6], ["Mo", -13.41, -9.67, 2.62], ["Mo", -0.03, -7.32, 6.11], ["Mo", 0.11, -17.17, -1.34], ["Mo", -12.3, -6.01, 5.04], ["Mo", -12.31, -8.44, 5.03], ["Mo", -11.12, -9.64, 7.48], ["Mo", -13.56, -9.57, 7.48], ["Mo", -0.05, -12.13, 6.22], ["Mo", -0.05, -2.37, -1.15], ["Mo", -12.29, -10.91, 5.04], ["Mo", -12.27, -13.44, 5.03], ["Mo", -10.81, -5.09, -2.49], ["Mo", -13.33, -4.8, -2.26], ["Mo", -0.04, -2.43, 1.27], ["Mo", 0.09, -12.29, -6.18], ["Mo", -12.33, -1.08, 0.19], ["Mo", -12.36, -3.52, 0.29], ["Mo", -11.16, -4.76, 2.69], ["Mo", -13.57, -4.8, 2.63], ["Mo", -14.6, -12.21, -3.62], ["Mo", -14.52, -12.33, -1.14], ["Mo", -12.2, -11.0, -4.82], ["Mo", -12.15, -13.44, -4.82], ["Mo", -10.92, -14.65, -2.42], ["Mo", -13.36, -14.69, -2.42], ["Mo", -14.59, -17.11, 1.22], ["Mo", -14.56, -7.38, -6.11], ["Mo", -12.15, -15.88, 0.01], ["Mo", -12.18, -18.31, 0.02], ["Mo", -10.96, -9.79, -7.36], ["Mo", -13.39, -9.77, -7.3]]}, "run_times": ["relaxations with the learned potential PET-MAD, and not DFT, 5 runs (57 to 204 atoms): 28 to 2,200 s each on 4 vCPUs (AMD EPYC, Intel Xeon).", "PBEsol relaxation, in VASP, 7 runs (192 to 204 atoms): 935 to 9,120 s each on 32 vCPUs (AMD EPYC, Intel Xeon).", "r²SCAN single point with optical matrix elements, in VASP, 6 runs (192 to 204 atoms): 1,531 to 5,192 s each on 32 vCPUs (AMD EPYC, Intel Xeon).", "PBEsol single point with optical matrix elements, in VASP, 6 runs (192 to 204 atoms): 1,075 to 3,028 s each on 32 vCPUs (AMD EPYC, Intel Xeon).", "LDA single point with optical matrix elements, in VASP, 6 runs (192 to 204 atoms): 1,205 to 4,221 s each on 32 vCPUs (AMD EPYC, Intel Xeon)."]}